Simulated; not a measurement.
{"material": "Im-3m W(110) on Pnma IrGe(101)", "family": "joints between two conductors", "design": {"substrate": "IrGe", "film": "W", "fit": 1}, "method": "One abrupt interface between two stoichiometric slabs in vacuum, at 0 K, with the film strained to the substrate. Indices are on the axes of each space group's standard setting. Each crystal was relaxed beforehand in r²SCAN+rVV10 in VASP. The learned potential PET-MAD ranked its faces and endings, and with D3 chose the arrangement, and but for magnetic metals and some other magnets set the film's thinning and inner displacements and each slab's far face, which DFT holds as they are. r²SCAN+rVV10 in our DFT code (PAW, 480 eV, dipole correction) relaxed up to 6 Å on each side of the interface, and the same atoms of each slab alone, for up to three pairs of endings. The values are those of the pair with the highest work of separation less the cost of its two cuts, which is the potential's less what the bare slabs gain in DFT.", "check_against_measurements": {"summary": "The works were compared with published values for 30 pairs. The 6 pairs of solid elements, whose values rest on estimated surface energies, were 0.27 J/m² off (root mean square), but the 24 of a metal on a carbide, nitride or boride, mostly measured as liquid drops and then raised by 28% (the median by which the solid metals' calculated surface energies exceed their liquids' measured surface tensions), were 1.3 J/m² too high on average, and their differences hardly beat predicting none (1.15 against 1.26 J/m²). The work functions of 41 faces, nearly all of elements, were 0.31 eV off, and 0.11 eV too low on average. Works between other compounds, and the distance, are unchecked. About a fifth of the library was added after this comparison: most of its magnets, ordered alloys and semimetals, every crystal of over 24 atoms, and those with Pr, Nd or a noble gas.", "properties": {"work of separation": {"bar": "missed, with an error in a change of 1.18 J/m², against a bar of 0.45 and 1.44 for predicting no change", "least_change_taken_as_resolved": "1.45 J/m²"}, "contact potential": {"bar": "missed, with an error in a change of 0.41 eV, against a bar of 0.30 and 0.82 for predicting no change", "least_change_taken_as_resolved": "0.45 eV"}}}, "warnings": ["Nothing tests how far the two crystals would react in time, or whether this interface could be grown. Other faces, endings or oxygen contents can give very different values."], "caution": "Some of these results are doubtful; see the notes after them.", "substrate": {"formula": "IrGe", "space_group": "Pnma", "lattice_lengths_A": [5.56, 3.551, 6.255], "face": "(101)", "cells_in_the_ending": 1, "outer_planes_before_relaxing": "Ge, Ir₂Ge at 0.7 Å, Ir₂Ge at 2.5 Å", "on_the_relaxed_bare_face": "each element's outermost atom lies at a depth of 0.0 Å for Ge and 0.6 Å for Ir", "bare_work_function_eV": 5.04}, "film": {"formula": "W", "space_group": "Im-3m", "lattice_lengths_A": [3.159, 3.159, 3.159], "face": "(110)", "cells_in_the_ending": 1, "outer_planes_before_relaxing": "W, W at 2.2 Å", "note": "The lattice lengths are the unstrained crystal's, and the bare levels the strained film's.", "bare_work_function_eV": 4.84}, "fit": "8 cells of W(110) on 2 of IrGe(101), with [3-31] along [010], in 59.4 Å² and 96 atoms; the film is strained by +5.0% and +0.3% in the plane and −1.8% along its normal", "values": {"work_of_separation_J_per_m2": 4.75, "shortest_distance_across_A": 2.53, "contact_potential_eV": -0.2}, "standard_errors": {}, "definitions": {"work_of_separation_J_per_m2": "The energy to part the interface into two relaxed slabs, with the film still strained.", "shortest_distance_across_A": "The shortest distance between an atom of the substrate and one of the film.", "contact_potential_eV": "The film's work function less the substrate's, on the bare faces that join."}, "search": ["the learned potential PET-MAD, with D3's dispersion, relaxed 32 placings, and has a work of separation of 4.68 J/m² for this one", "IrGe ends, before relaxing and in one cell of its face, in Ge, Ir₂Ge at 0.7 Å, Ir₂Ge at 2.5 Å"], "other_endings": [], "bonding": "shortest distance across 2.53 Å (W–Ir, the film's atom first); contacts within 1.17 times their covalent radii and 0.7 Å of both atoms' shortest: W–Ir 25.2 per nm² at 2.53–3.19 Å, W–Ge 21.9 per nm² at 2.54–3.13 Å", "structure": {"cell_A": [[7.102, 0.0, 0.0], [0.0, 8.368, 0.0], [0.0, 0.0, 38.4]], "symbols": "Ge Ge Ir Ir Ir Ir Ge Ge Ge Ge Ir Ir Ir Ir Ge Ge Ge Ge Ir Ir Ir Ir Ge Ge Ge Ge Ir Ir Ir Ir Ge Ge Ge Ge Ir Ir Ir Ir Ge Ge Ge Ge Ir Ir Ir Ir Ge Ge W W W W W W W W W W W W W W W W W W W W W W W W W W W W W W W W W W W W W W W W W W W W W W W W", "substrate_atoms": 48, "positions_from_the_learned_potential_A": [[0.88, 4.12, 7.21], [0.88, 0.56, 7.74], [2.65, 2.37, 7.9], [0.89, 6.48, 8.05], [2.66, 8.37, 9.55], [0.89, 4.11, 9.65], [2.66, 5.87, 9.65], [2.66, 2.38, 10.34], [0.88, 0.28, 11.27], [0.89, 5.19, 11.93], [2.66, 6.91, 12.0], [0.89, 2.7, 12.05], [2.63, 4.76, 13.78], [0.98, 0.4, 13.78], [2.66, 2.27, 13.85], [2.65, 7.11, 14.58], [0.88, 5.07, 15.54], [0.96, 1.47, 16.02], [2.64, 3.29, 16.16], [0.67, 7.41, 16.44], [4.42, 0.65, 18.45], [1.17, 4.99, 18.24], [2.58, 7.36, 17.92], [2.54, 2.6, 18.4], [4.43, 4.12, 7.21], [4.43, 0.56, 7.74], [6.21, 2.37, 7.9], [4.44, 6.48, 8.05], [6.21, 8.37, 9.55], [4.44, 4.11, 9.65], [6.21, 5.87, 9.65], [6.21, 2.38, 10.34], [4.44, 0.28, 11.27], [4.44, 5.19, 11.93], [6.21, 6.91, 12.0], [4.44, 2.7, 12.05], [6.23, 4.67, 13.76], [4.36, 0.48, 13.75], [6.22, 2.11, 13.76], [6.22, 7.13, 14.42], [4.45, 4.99, 15.5], [4.46, 1.57, 16.04], [6.33, 3.16, 16.03], [4.53, 7.41, 16.17], [7.1, 1.53, 18.34], [4.08, 5.31, 18.11], [6.07, 6.95, 18.16], [6.0, 3.76, 18.29], [1.78, 7.91, 31.19], [1.34, 6.34, 29.1], [1.78, 7.91, 26.9], [1.33, 6.34, 24.72], [1.78, 7.92, 22.54], [1.32, 6.4, 20.37], [4.44, 0.59, 31.19], [4.0, 7.39, 29.1], [4.44, 0.59, 26.9], [4.0, 7.39, 24.72], [4.44, 0.6, 22.5], [3.92, 7.28, 20.36], [0.0, 1.63, 31.19], [6.66, 0.06, 29.1], [0.01, 1.63, 26.9], [6.66, 0.07, 24.72], [0.0, 1.63, 22.53], [6.63, 0.04, 20.38], [2.67, 2.68, 31.19], [2.22, 1.11, 29.1], [2.67, 2.68, 26.9], [2.23, 1.11, 24.71], [2.67, 2.66, 22.51], [2.18, 1.03, 20.33], [5.33, 3.73, 31.19], [4.89, 2.16, 29.1], [5.33, 3.73, 26.9], [4.88, 2.16, 24.71], [5.35, 3.74, 22.52], [4.9, 2.24, 20.37], [0.89, 4.77, 31.19], [0.45, 3.2, 29.1], [0.89, 4.77, 26.9], [0.45, 3.2, 24.72], [0.91, 4.78, 22.53], [0.51, 3.22, 20.38], [3.55, 5.82, 31.19], [3.11, 4.25, 29.1], [3.56, 5.82, 26.9], [3.11, 4.24, 24.71], [3.55, 5.81, 22.53], [3.12, 4.24, 20.36], [6.22, 6.86, 31.19], [5.78, 5.29, 29.1], [6.22, 6.86, 26.9], [5.78, 5.29, 24.71], [6.2, 6.86, 22.53], [5.83, 5.32, 20.34]], "relaxed_positions_A": [[0.88, 4.12, 7.21], [0.88, 0.56, 7.74], [2.65, 2.37, 7.9], [0.89, 6.48, 8.05], [2.66, 8.37, 9.55], [0.89, 4.11, 9.65], [2.66, 5.87, 9.65], [2.66, 2.38, 10.34], [0.88, 0.28, 11.27], [0.89, 5.19, 11.93], [2.66, 6.91, 12.0], [0.89, 2.7, 12.05], [2.66, 4.73, 13.76], [0.93, 0.41, 13.78], [2.66, 2.25, 13.85], [2.65, 7.09, 14.55], [0.89, 5.08, 15.51], [0.96, 1.45, 16.01], [2.59, 3.3, 16.16], [0.69, 7.41, 16.4], [4.43, 0.63, 18.43], [1.12, 5.0, 18.26], [2.56, 7.34, 17.94], [2.58, 2.62, 18.4], [4.43, 4.12, 7.21], [4.43, 0.56, 7.74], [6.21, 2.37, 7.9], [4.44, 6.48, 8.05], [6.21, 8.37, 9.55], [4.44, 4.11, 9.65], [6.21, 5.87, 9.65], [6.21, 2.38, 10.34], [4.44, 0.28, 11.27], [4.44, 5.19, 11.93], [6.21, 6.91, 12.0], [4.44, 2.7, 12.05], [6.22, 4.67, 13.75], [4.38, 0.46, 13.76], [6.21, 2.13, 13.78], [6.2, 7.1, 14.43], [4.45, 4.98, 15.53], [4.46, 1.6, 16.03], [6.37, 3.18, 16.05], [4.52, 7.42, 16.19], [7.14, 1.49, 18.35], [4.04, 5.27, 18.12], [6.09, 6.91, 18.16], [5.99, 3.74, 18.3], [1.81, 7.88, 31.22], [1.36, 6.31, 29.12], [1.81, 7.88, 26.93], [1.37, 6.31, 24.74], [1.8, 7.89, 22.56], [1.35, 6.35, 20.39], [4.47, 0.56, 31.22], [4.03, 7.36, 29.12], [4.47, 0.56, 26.93], [4.03, 7.36, 24.74], [4.46, 0.57, 22.51], [3.97, 7.27, 20.36], [0.03, 1.61, 31.22], [6.69, 0.04, 29.12], [0.03, 1.61, 26.93], [6.68, 0.04, 24.74], [0.04, 1.61, 22.54], [6.65, 0.0, 20.38], [2.69, 2.65, 31.22], [2.25, 1.08, 29.12], [2.7, 2.65, 26.93], [2.26, 1.08, 24.73], [2.69, 2.64, 22.53], [2.19, 0.99, 20.31], [5.36, 3.7, 31.22], [4.92, 2.13, 29.12], [5.36, 3.7, 26.93], [4.91, 2.13, 24.73], [5.37, 3.71, 22.55], [4.94, 2.2, 20.38], [0.92, 4.75, 31.22], [0.48, 3.17, 29.12], [0.92, 4.74, 26.93], [0.48, 3.17, 24.74], [0.93, 4.76, 22.55], [0.52, 3.18, 20.37], [3.58, 5.79, 31.22], [3.14, 4.22, 29.12], [3.58, 5.79, 26.93], [3.14, 4.22, 24.74], [3.58, 5.78, 22.56], [3.14, 4.22, 20.38], [6.24, 6.84, 31.22], [5.8, 5.27, 29.12], [6.25, 6.84, 26.93], [5.8, 5.26, 24.73], [6.24, 6.83, 22.56], [5.85, 5.3, 20.36]], "largest_force_eV_per_A": 0.035}, "notes_on_the_results": {"warnings": ["The joined cell has rearranged, moving an atom of Ir in IrGe by 1.9 Å, and another search could end elsewhere."]}, "run_times": ["structure search with the learned potential PET-MAD and D3 (96 atoms): 130 s on 16 vCPUs (AMD EPYC).", "r²SCAN+rVV10 relaxation of a slab in our DFT code, 3 runs (48 to 96 atoms): 48 to 275 s each on 16 vCPUs (Intel Xeon).", "r²SCAN+rVV10 single point of a slab in our DFT code, 3 runs (48 to 96 atoms): 34 to 435 s each on 16 vCPUs (Intel Xeon)."]}